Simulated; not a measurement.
{"property": "core-level binding energies and their shifts (XPS)", "surface": "bare Rh(111)", "species": "CoCp(CO)2 (dicarbonyl(cyclopentadienyl)cobalt), adsorbed whole. 2 of its C are each bonded to 1 Rh of the surface; its Co is bonded to 1 Rh of the surface.", "structure_from": "r²SCAN+rVV10 in our DFT code relaxed it, after a search with a learned potential. It's the lowest structure found in which the adsorbate stays whole, but the search also met a lower product of a reaction. In that functional it lies at -3.29 eV from the clean slab and the free adsorbate.", "series": ["Core levels after adsorption of compounds of Co on bare Rh(111), changing the ligands", "Core levels after adsorption of CoCp(CO)2 on the close-packed faces of bare metals, changing the metal"], "slab": "The slab was cut from the bulk crystal, with 4 atomic layers. The lowest 2 are held at the bulk's places. Here its cell has 64 Rh, Co, 7 C, 5 H and 2 O in all, on 0.99 nm², which makes 1.01 of the added species per nm².", "definition": "A binding energy is the energy that takes one electron out of that atom's core shell, with the other electrons relaxed and the nuclei held, as in the main line of an X-ray photoelectron spectrum (XPS). It counts from the Fermi level. For a shift from a gas, the clean face's work function is added. A shift is this line less the other, so that a positive one is a higher binding energy. Its initial-state part is the change in the depth of the shell's Kohn–Sham level without a hole, and its final-state part is the rest, which is negative where the hole is better screened. Satellites, multiplets and vibrations are left out.", "method": "Plane-wave PAW DFT in VASP 6.6.1, in r²SCAN, RPBE and PBEsol, all on that one structure, with a cutoff of 450 eV, real-space projectors, Gaussian smearing of 0.15 eV, a Γ-centred 3×3 mesh, and the Coulomb kernel cut off across the vacuum. The PAW files are Rh, Co, C, H and O. Each energy is the difference of two self-consistent total energies, with and without the hole (ΔSCF). The hole is spherical and has no spin, and the rest of the core is frozen. The runs have no spin. The electron goes to the Fermi level. Our own classical correction, for a charge and its mirror image with the calculated dipole, takes out the repulsion of the hole's periodic images. Charges are Bader's, from critic2, and count the hole's own. They're only a rough guide to a shift, since a hole makes its atom's basin swell, and the border between two atoms of one element moves easily. So a species' gain of Bader electrons overstates what the hole draws from the slab, most of all where its atom is bonded to the surface. A bond here is a distance within about 0.4 Å of the sum of two covalent radii.", "scale": "The calculation gives only differences, so each functional is made to match one measured line of each element, which no shift depends on: Co 2p3/2 at 778.06 eV from the Fermi level in CoTe₂ (as given by Shelke et al., 2025); C 1s at 290.84 eV in CH4 gas (as given by Wang and Chong, 2025); O 1s at 539.9 eV in H2O gas (as given by Ozaki et al., 2016); Rh 3d5/2 at 307.2 eV from the Fermi level in rhodium (as given by the X-Ray Data Booklet).", "known_errors": "Our lab check was on faces of metals, clean and with atoms or small molecules. r²SCAN missed 19 measured shifts of the substrate's own top atoms by 0.07 eV on average, or 20% of their mean size (RPBE by 0.06 eV and PBEsol by 0.06 eV), and by 0.1 at most, and had the right sign in 15 of the 15 of 0.2 eV or more. It missed 34 binding energies by 0.20 eV on average, or 0.05% (RPBE by 0.26 eV and PBEsol by 0.27 eV), and by 0.7 at most. In a change of those from one species or surface to another it missed by 0.29 eV, or 23% of the changes' mean size. That met our own marks. It had no case like this one, with such a species on this sort of substrate, so these values' errors may be larger. A transition metal's own line in a compound is less sure: r²SCAN missed 6 measured shifts of Ti, Cr, Fe and Co between gases by 0.45 eV on average, or 18% (HSE06 by 0.30 eV). The scale of Co is set in a metallic crystal, and carries over to other materials less well. On such scales r²SCAN's binding energies of gases were off from measurements by -0.1 to +0.1 eV for Sn, -1.2 to -0.3 eV for Ti, -1.1 to -0.3 eV for Cr, +0.3 to +0.4 eV for Fe and +0.2 to +0.9 eV for Co (at most 0.3%), and no other element was tested. A distance between such a line and another element's has that error too, and shifts between like compounds should be surer. On the molecules by which we chose the PAW files, r²SCAN's shifts differed on average from those of all-electron PySCF, whose whole core relaxes, by 0.04 eV for Co (5%; 2 molecules; 0.17 eV in the final-state part alone), 0.05 eV for C (1%; 10 molecules; 0.03 eV in the final-state part alone) and 0.03 eV for O (2%; 8 molecules; 0.05 eV in the final-state part alone). No all-electron calculation has tested the frozen core of Rh. In tests on Al, Cu or Ru, a line moved by 0.02 eV on average and 0.07 at most with the holes twice as far apart, at the same coverage (6 holes, in PBEsol); by 0.01 eV on average and 0.02 at most with a finer k-mesh (6 holes, in PBEsol); by 0.04 eV on average and 0.14 at most with a cutoff of 600 eV and exact projectors (6 holes, in r²SCAN). At the top of a tall species the holes' distance moved one by 0.11 eV. No thicker slab of a metal was tested. No shift of a surface species from a free molecule was checked against measurements, and such a one also has the error of the face's vacuum level. The lines are for this coverage, and include the field of the species in the other cells. In three PBEsol tests outside metals, a quarter of the coverage moved a line by 0.14 to 0.37 eV, or 14 to 27% of the species' change to the vacuum level. A line also depends on its structure: bonds 0.02 Å shorter moved one molecule's Hf 4f by 0.22 eV.", "substrate": {"about": "Its own lines are of a hole in a supercell of 64 atoms of the bulk crystal, at the slab's calculated lattice. The scales' crystals have lattices of their own, so even a pure metal's line can differ a little from the one that sets its scale.", "binding_energy_eV": {"Rh 3d5/2": {"r²SCAN": 307.22, "RPBE": 307.22, "PBEsol": 307.22}}, "clean_face's_work_function_eV": {"r²SCAN": 5.14, "RPBE": 4.97, "PBEsol": 5.29}, "work_function_with_the_species_in_r²SCAN_eV": 4.52}, "lines": [{"line": "Co 2p3/2", "atom": "Co1", "which_is": "Co in CoCp(CO)2, bonded to 7 C, and to Rh of the surface", "atoms_like_it_with_itself": 1, "bond_lengths_ang": {"C": "1.92 to 2.16", "surface Rh": [2.63]}, "height_over_the_clean_face's_outermost_heavy_atom_ang": 2.2, "binding_energy_eV": {"r²SCAN": 778.73, "RPBE": 778.77, "PBEsol": 778.81}, "shifts": [{"from": "free CoCp(CO)2's Co bonded to 7 C", "eV": {"r²SCAN": -2.61, "RPBE": -2.59, "PBEsol": -2.33}, "initial-state_part_in_r²SCAN_eV": 0.74, "final-state_part_in_r²SCAN_eV": -3.35}], "in_r²SCAN": {"bader_charge_without_and_with_the_hole_e": [0.57, 0.43], "species'_gain_of_bader_electrons_with_the_hole": 1.04, "correction_for_the_hole's_images_already_included_eV": 0.0}}, {"line": "C 1s", "atom": "C2", "which_is": "C in CoCp(CO)2, bonded to O and Co, and to Rh of the surface", "atoms_like_it_with_itself": 2, "bond_lengths_ang": {"O": [1.18], "Co": [1.96], "surface Rh": [1.91]}, "height_over_the_clean_face's_outermost_heavy_atom_ang": 2.1, "binding_energy_eV": {"r²SCAN": 285.61, "RPBE": 285.53, "PBEsol": 285.73}, "shifts": [{"from": "free CoCp(CO)2's C bonded to O and Co", "eV": {"r²SCAN": -2.08, "RPBE": -2.05, "PBEsol": -1.85}, "initial-state_part_in_r²SCAN_eV": 0.82, "final-state_part_in_r²SCAN_eV": -2.9}], "in_r²SCAN": {"bader_charge_without_and_with_the_hole_e": [0.85, 0.14], "species'_gain_of_bader_electrons_with_the_hole": 1.05, "correction_for_the_hole's_images_already_included_eV": 0.0}}, {"line": "O 1s", "atom": "O3", "which_is": "O in CoCp(CO)2, bonded to C", "atoms_like_it_with_itself": 2, "bond_lengths_ang": {"C": [1.18]}, "height_over_the_clean_face's_outermost_heavy_atom_ang": 2.9, "binding_energy_eV": {"r²SCAN": 531.14, "RPBE": 531.1, "PBEsol": 531.18}, "shifts": [{"from": "free CoCp(CO)2's O bonded to C", "eV": {"r²SCAN": -2.75, "RPBE": -2.79, "PBEsol": -2.61}, "initial-state_part_in_r²SCAN_eV": 0.0, "final-state_part_in_r²SCAN_eV": -2.75}], "in_r²SCAN": {"bader_charge_without_and_with_the_hole_e": [-1.16, -0.75], "species'_gain_of_bader_electrons_with_the_hole": 0.87, "correction_for_the_hole's_images_already_included_eV": -0.01}}, {"line": "C 1s", "atom": "C4", "which_is": "C in CoCp(CO)2, bonded to H, 2 C and Co", "atoms_like_it_with_itself": 5, "bond_lengths_ang": {"H": [1.08], "C": [1.42, 1.42], "Co": [2.16]}, "height_over_the_clean_face's_outermost_heavy_atom_ang": 3.1, "binding_energy_eV": {"r²SCAN": 284.16, "RPBE": 284.13, "PBEsol": 284.2}, "shifts": [{"from": "free CoCp(CO)2's C bonded to H, 2 C and Co", "eV": {"r²SCAN": -1.61, "RPBE": -1.7, "PBEsol": -1.53}, "initial-state_part_in_r²SCAN_eV": 0.93, "final-state_part_in_r²SCAN_eV": -2.54}], "in_r²SCAN": {"bader_charge_without_and_with_the_hole_e": [-0.08, -1.26], "species'_gain_of_bader_electrons_with_the_hole": 0.76, "range_of_the_like_atoms'_initial-state_shifts_from_this_one_eV": [-0.19, 0.0], "correction_for_the_hole's_images_already_included_eV": -0.01}}, {"line": "Rh 3d5/2", "atom": "Rh5", "which_is": "surface Rh bonded to 9 Rh, and to C of the species", "atoms_like_it_with_itself": 2, "bond_lengths_ang": {"Rh": "2.67 to 2.80", "species C": [1.93]}, "height_over_the_clean_face's_outermost_heavy_atom_ang": 0.2, "binding_energy_eV": {"r²SCAN": 307.34, "RPBE": 307.3, "PBEsol": 307.28}, "shifts": [{"from": "the substrate's own line", "eV": {"r²SCAN": 0.12, "RPBE": 0.08, "PBEsol": 0.06}, "initial-state_part_in_r²SCAN_eV": -0.15, "final-state_part_in_r²SCAN_eV": 0.27}], "in_r²SCAN": {"bader_charge_without_and_with_the_hole_e": [0.01, -0.1], "correction_for_the_hole's_images_already_included_eV": 0.0}}, {"line": "Rh 3d5/2", "atom": "Rh6", "which_is": "surface Rh bonded to 9 Rh, and to Co of the species", "atoms_like_it_with_itself": 1, "bond_lengths_ang": {"Rh": "2.65 to 2.73", "species Co": [2.63]}, "height_over_the_clean_face's_outermost_heavy_atom_ang": 0.0, "binding_energy_eV": {"r²SCAN": 306.9, "RPBE": 306.89, "PBEsol": 306.91}, "shifts": [{"from": "the substrate's own line", "eV": {"r²SCAN": -0.32, "RPBE": -0.33, "PBEsol": -0.31}, "initial-state_part_in_r²SCAN_eV": -0.36, "final-state_part_in_r²SCAN_eV": 0.04}], "in_r²SCAN": {"bader_charge_without_and_with_the_hole_e": [-0.05, -0.16], "correction_for_the_hole's_images_already_included_eV": 0.0}}], "agreement_of_the_functionals": {"shifts_whose_sign_they_agree_on": 5, "shifts_whose_sign_they_disagree_on": 0, "other_shifts_within_0.1_eV_of_zero_in_one_or_more": 1, "their_mean_span": "0.16 eV, or 10% of the shifts' mean size"}, "clean_face's_top_atoms'_binding_energies_in_r²SCAN_eV": ["Rh bonded to 9 Rh, 0.0 Å deep: 306.79", "Rh bonded to 12 Rh, 2.2 Å deep: 307.41"], "structure": {"about": "In Å, with z along the outward normal. The atoms with lines are numbered, and the rest of the species and the slab's nearest atoms follow.", "cell_ang": [[10.714, 0.0, 0.0], [-5.357, 9.279, 0.0], [0.0, 0.0, 22.0]], "atoms": ["Co1 0.00 0.00 0.00", "C2 -1.85 0.62 -0.13", "O3 -2.70 0.77 0.67", "C4 1.97 0.02 0.87", "Rh5 -0.09 -1.59 -2.02", "Rh6 1.25 0.78 -2.18", "C 1.50 1.36 0.75", "C 0.27 1.44 1.47", "C 0.00 0.17 2.05", "C 1.05 -0.70 1.67", "H 2.01 2.17 0.25", "H -0.35 2.32 1.55", "H -0.87 -0.09 2.63", "H 1.12 -1.75 1.91", "H 2.88 -0.37 0.43", "C -0.63 -1.81 -0.19", "O -1.10 -2.60 0.55", "Rh -1.47 0.80 -2.00", "Rh 2.57 1.54 -4.34", "Rh -0.09 1.54 -4.34", "Rh 1.24 -0.76 -4.34", "Rh 3.92 0.78 -2.21", "Rh 2.58 3.09 -2.21", "Rh 1.25 -3.88 -2.19", "Rh -1.45 -3.89 -2.19", "Rh -0.10 3.12 -2.20", "Rh 2.60 -1.56 -2.19", "Rh -0.09 -3.07 -4.32", "Rh -2.82 -1.56 -2.21", "Rh -1.42 -0.77 -4.34", "Rh 6.56 0.78 -2.19", "Rh 2.57 -6.16 -2.19"]}, "run_times": ["the ground state of a slab in VASP, in PBEsol and then RPBE and then r²SCAN (79 atoms): 2,760 s on 16 vCPUs (Intel Xeon).", "a core hole of a slab in VASP, in PBEsol and then RPBE and then r²SCAN, 6 runs (79 atoms): 2,105 to 4,602 s each on 16 vCPUs (AMD EPYC)."]}